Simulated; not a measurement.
{"formula": "Ba2MgAu4Sn3", "space_group": "P-4m2", "property": "relaxed structure and formation energy", "method": {"name": "r²SCAN", "program": "dft", "known_error": "On alloys and other crystals with few anions or none in our tests, it missed measured formation enthalpies by 0.05 eV per atom and volumes by 1.5% on average. Its competing phases and elements may have used any of our builds. Put on one zero, their energies agreed within 0.13 meV per atom in nine of ten, but about one magnetic run in fifty ended in another state."}, "notes": ["A learned potential took the relaxation's first steps, and DFT finished it. No distortion of lower symmetry was looked for, except any that an order of spins or orbitals brings, so the crystal may be unstable against one.", "The values with spin–orbit coupling rest on a further run, with no atom moved. All the others leave it out.", "The hull is built from a list of measured and predicted phases of these elements, in the same method. Most of those were relaxed by a learned potential and then loosely by DFT, which in a few left the potential's cell as it was.", "In our tests the cohesive energies of 22 transition metals missed by 0.4 eV per atom on average, and a compound carries its elements' errors in proportion.", "The states at the Fermi level are averaged over about 0.1 eV.", "A label such as Au1 counts that element's sites, in the structure's order.", "The formation energy is relative to bcc Ba, hcp Mg, fcc Au and grey Sn.", "Our list of phases has no other structure of this formula, so none was compared.", "r²SCAN puts grey tin, the reference for Sn, about 0.1 eV per atom too far below white tin, the metal (against the real difference in Mehl et al., arXiv:2010.07168). So a metal's formation energy can be about 0.1 eV too high for each Sn atom, as our fit to measured intermetallics also finds, with a wide scatter. That changes its energy above the hull only where elemental Sn is a competing phase."], "structure": {"cell": {"a": 4.817, "c": 11.159}, "sites": [["Ba", "2g", 0, 0.5, 0.2596], ["Mg", "1a", 0, 0, 0], ["Au", "1c", 0.5, 0.5, 0.5], ["Au", "1d", 0, 0, 0.5], ["Au", "2g", 0, 0.5, 0.8756], ["Sn", "1b", 0.5, 0.5, 0], ["Sn", "2g", 0, 0.5, 0.6278]], "relaxed_in": "r²SCAN", "before_relaxation": {"source": "a calculated one from the Alexandria database", "space_group": "P-4m2", "cell": {"a": 4.867, "c": 11.242}, "sites": [["Ba", "2g", 0, 0.5, 0.2602], ["Mg", "1a", 0, 0, 0], ["Au", "1c", 0.5, 0.5, 0.5], ["Au", "1d", 0, 0, 0.5], ["Au", "2g", 0, 0.5, 0.8756], ["Sn", "1b", 0.5, 0.5, 0], ["Sn", "2g", 0, 0.5, 0.6281]]}}, "values": {"formation_energy_eV_per_atom": -0.672, "energy_above_hull_meV_per_atom": 13, "cohesive_energy_eV_per_atom": 3.6, "band_gap_eV": 0.0, "states_at_fermi_level_per_eV_per_atom": 0.39, "unenhanced_sommerfeld_coefficient_mJ_per_K2_per_mol_of_atoms": 0.93, "density_g_per_cm3": 9.25, "volume_Å3_per_atom": 25.9, "magnetic_order": "none", "formation_energy_with_spin_orbit_eV_per_atom": -0.681, "band_gap_with_spin_orbit_eV": 0.0, "states_at_fermi_level_with_spin_orbit_per_eV_per_atom": 0.4, "dimensions_of_bonding": 3, "is_polar": false, "nearest_neighbours_Å": {"Au–Sn": 2.77, "Mg–Au": 2.78, "Ba–Au": 3.61}, "neighbours": {"Ba": "8 Au (4 at 3.61 and 4 at 3.73 Å), 6 Sn (4 at 3.63 and 2 at 3.77 Å) and 2 Mg at 3.77 Å [1 more Sn at 4.11 Å]", "Mg": "4 Au at 2.78 Å, 4 Sn at 3.41 Å and 4 Ba at 3.77 Å", "Au1 and Au2": "4 Sn at 2.80 Å, 4 Au at 3.41 Å and 4 Ba at 3.61 Å", "Au3": "3 Sn (1 at 2.77 and 2 at 2.78 Å), 2 Mg at 2.78 Å and 4 Ba at 3.73 Å", "Sn1": "4 Au at 2.78 Å, 4 Mg at 3.41 Å and 4 Ba at 3.77 Å [distorted cuboctahedron]", "Sn2": "5 Au (1 at 2.77 and 4 at 2.80 Å) and 4 Ba at 3.63 Å [1 more Ba at 4.11 Å]"}, "lowest_mixture_of_other_formulas": [{"formula": "BaAu2Sn2", "space_group": "P4/nmm", "share_of_atoms": 0.5, "formation_energy_eV_per_atom": -0.641}, {"formula": "BaAuSn", "space_group": "Imm2", "share_of_atoms": 0.3, "formation_energy_eV_per_atom": -0.807, "structure_is_from": "OQMD"}, {"formula": "MgAu", "space_group": "Pm-3m", "share_of_atoms": 0.2, "formation_energy_eV_per_atom": -0.61, "structure_is_from": "the Materials Project"}], "energy_above_that_mixture_meV_per_atom": 13}, "notes_on_the_results": {"notes": ["No lower state came from starting with parallel spins."]}, "run_times": {"relaxation_and_ground_state": ["The learned potential PET-MAD, first guess at the structure, which DFT may not use (10 atoms): 12 s on 4 vCPUs (AMD EPYC).", "r²SCAN single point, 5 runs (10 atoms): from 14 s (32 k-points, spin-polarised) to 29 s (128 k-points, spin-polarised, light settings) on 4 vCPUs (AMD EPYC), summing to 1.8 min.", "r²SCAN relaxation (10 atoms, 144 k-points, 5 steps): 13 s on 16 vCPUs (AMD EPYC).", "r²SCAN single point with band energies (10 atoms, 192 k-points, bands at 101 k-points): 18 s on 16 vCPUs (AMD EPYC).", "r²SCAN single point with density of states (10 atoms, 72 k-points, 576-point k-mesh for the density of states): 28 s on 4 vCPUs (AMD EPYC).", "r²SCAN+SOC single point with density of states (10 atoms, 72 k-points, 576-point k-mesh for the density of states): 34 s on 16 vCPUs (AMD EPYC).", "Together these used 27 vCPU-minutes."]}}